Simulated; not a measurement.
{"formula": "MnCr2S4", "space_group": "Fd-3m", "property": "dielectric response", "method": {"name": "r²SCAN finite displacements for the vibrations and the Born charges, by forces and Berry phases, and HSE06 perturbation theory for the electronic permittivity, at 0 K, in its magnetic order and averaged over that order's domains", "program": "dft", "known_error": "In our tests of this method on magnetic insulators in which HSE06 gave a value, most of them with a U, the electronic permittivity was typically 5% from the measured one (12 crystals, whose mean errors reached 10%), and the static one typically 7% (15, many measured at room temperature, whose mean errors reached 21%)."}, "notes": ["Perturbation theory here doesn't take r²SCAN with spin, so the electronic permittivity is HSE06's, on the same structure.", "The indices and the reflectance, at normal incidence, hold well below the gap and above the vibrations, and the polarisability is by Clausius and Mossotti's relation.", "Tensors have x along a and y in the plane of a and b, and a Born tensor is that of the atom at its site's listed position, with a row for each direction of the field.", "The listed frequencies are harmonic, at Γ and transverse, with each degenerate set given once. Stability away from Γ wasn't calculated.", "The remaining notes are on the crystal's structure and ground state.", "r²SCAN can choose the wrong magnetic order, or give one to a crystal that really has none."], "caution": "Some of these results are doubtful; see the notes after them.", "values": {"static_permittivity": 10.0, "electronic_permittivity": 7.38, "ionic_permittivity": 2.67, "refractive_index": 2.72, "principal_refractive_indices": [2.716, 2.716, 2.716], "birefringence": 0.0, "reflectance_below_the_gap": 0.213, "electronic_polarisability_Å3_per_formula_unit": 20.9, "static_permittivity_tensor": [[10.0, 0, 0], [0, 10.0, 0], [0, 0, 10.0]], "electronic_permittivity_tensor": [[7.38, 0, 0], [0, 7.38, 0], [0, 0, 7.38]], "born_charges_e": [{"site": "Mn", "mean": 2.12}, {"site": "Cr", "mean": 2.33, "tensor": [[2.33, 0.6, 0.6], [0.6, 2.33, 0.6], [0.6, 0.6, 2.33]]}, {"site": "S", "mean": -1.7, "tensor": [[-1.7, -0.07, -0.07], [-0.07, -1.7, -0.07], [-0.07, -0.07, -1.7]]}], "infrared_active_frequencies_cm-1": [137, 265, 310, 363], "permittivity_that_each_adds": [0.23, 0.16, 1.6, 0.68], "other_optical_frequencies_cm-1": [133, 142, 206, 234, 249, 284, 296, 299, 301, 345, 361, 372], "highest_polar_longitudinal_frequency_cm-1": 390}, "structure": {"origin_choice": 2, "cell": {"a": 10.104}, "sites": [["Mn", "8a", 0.125, 0.125, 0.125], ["Cr", "16d", 0.5, 0.5, 0.5], ["S", "32e", 0.2612, 0.2612, 0.2612]], "relaxed_in": "r²SCAN", "starting_structure": "a measured one from the Crystallography Open Database"}, "ground_state": {"method": "r²SCAN", "program": "dft", "energy_above_hull_meV_per_atom": 0, "magnetic_order": "ferrimagnetic"}, "notes_on_the_results": {"notes": ["Of the 2.67 that the ions add to the mean permittivity, 1.60 comes from the vibration at 310 cm⁻¹ (kinetic energy 52% Cr and 47% S), 0.68 from that at 363 cm⁻¹ (65% S and 31% Cr) and 0.23 from that at 137 cm⁻¹ (47% Mn, 28% S and 25% Cr). The polar vibrations' mean frequency, weighted by what each adds and taken over inverse squares, is 271 cm⁻¹.", "The lowest optical vibration's kinetic energy is 55% Cr and 45% S, and the highest one's 100% S.", "Where the gap without exact exchange is narrow or closed, as it is here, HSE06's electronic permittivity can be far off.", "The structure's symmetry forbids piezoelectricity.", "For comparison, the crystal was relaxed again and calculated wholly in PBEsol, with a U of 2.8 eV on Cr and 3.9 eV on Mn. Its volume there is 0.2% larger. That gives a mean electronic permittivity of 9.05 and a static one of 11.2, with the lowest vibration at 123 cm⁻¹. That relaxation, and any run in PBEsol with phonons or Berry phases, count in this record's times, but not in its values.", "The remaining notes are on the crystal's structure and ground state.", "Without a U, the gap in r²SCAN of a compound with moments on an open d shell can be several times too narrow."]}, "run_times": {"this_property": ["r²SCAN finite-difference Γ-point phonons with their ground state (14 atoms, 5×5×5 k-mesh, spin-polarised): 2.4 min on 16 vCPUs (AMD EPYC).", "r²SCAN single point with Berry-phase polarisation (14 atoms, 6×6×6 k-mesh, spin-polarised): 80 s on 4 vCPUs (AMD EPYC).", "r²SCAN single point with Berry-phase polarisation, 8 runs (14 atoms, 6×6×6 k-mesh, spin-polarised): 75 s to 2.4 min each on 16 vCPUs (AMD EPYC), summing to 14 min.", "HSE06 single point (14 atoms, 3×3×3 k-mesh, spin-polarised): 32 s on 16 vCPUs (AMD EPYC).", "HSE06 DFPT permittivity and Born charges with their ground state (14 atoms, 3×3×3 k-mesh, 6×6×6 k-mesh for the field's response in a reduced basis, 2×2×2 k-mesh for the exact exchange in that response, spin-polarised): 12 min on 32 vCPUs (AMD EPYC).", "PBEsol+U single point, 2 runs (14 atoms, spin-polarised): 11 s (4×4×4 k-mesh) and 21 s (6×6×6 k-mesh) on 4 vCPUs (AMD EPYC).", "PBEsol+U relaxation (14 atoms, 4×4×4 k-mesh, spin-polarised, 5 steps): 18 s on 4 vCPUs (AMD EPYC).", "PBEsol+U single point with band energies, 2 runs (14 atoms, 6×6×6 k-mesh, spin-polarised): 21 s (bands at 10 k-points) and 28 s (bands at 21 k-points) on 4 vCPUs (AMD EPYC).", "PBEsol+U DFPT Γ-point phonons, permittivity and Born charges with their ground state (14 atoms, 5×5×5 k-mesh, 6×6×6 k-mesh for the field's response in a reduced basis, spin-polarised): 4.5 min on 16 vCPUs (AMD EPYC).", "Together these used 12 vCPU-hours."]}}